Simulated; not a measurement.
{"formula": "GaP3O9", "space_group": "Cc", "property": "spin–orbit splittings at the band edges", "method": {"name": "r²SCAN with spin–orbit coupling", "program": "dft", "known_error": "In our tests on 11 semiconductors with no atom heavier than tellurium, r²SCAN's split-off energies were typically 5% under the measured ones (in Carrier and Wei, arXiv:cond-mat/0403409), while its gaps are usually too narrow, and its spin splittings have had only one test against measurement (Sakano et al., arXiv:1205.3005)."}, "notes": ["The bands, and so the gap, were made self-consistent with spin–orbit coupling, with no atom moved.", "Coordinates of k are in the reciprocal axes of the conventional cell.", "The remaining notes are on the crystal's structure and ground state.", "A crystal with this formula and space group has been made, but this one began from another, predicted structure, and needn't have the same arrangement of atoms.", "The gap in r²SCAN is typically 20 to 30% too narrow, by our tests."], "caution": "The crystal's structure or ground state is in some doubt; see the notes after the results.", "structure": {"cell": {"a": 13.005, "b": 6.403, "c": 9.331, "beta": 126.53}, "sites": [["Ga", "4a", 0, 0.239, 0], ["P", "4a", 0.1354, 0.1022, 0.8214], ["P", "4a", 0.2432, 0.4513, 0.7362], ["P", "4a", 0.3628, 0.0859, 0.676], ["O", "4a", 0.026, 0.1154, 0.8327], ["O", "4a", 0.1186, 0.0378, 0.1819], ["O", "4a", 0.1524, 0.4046, 0.0892], ["O", "4a", 0.1656, 0.3294, 0.7906], ["O", "4a", 0.2653, 0.0525, 0.0084], ["O", "4a", 0.2783, 0.2832, 0.6465], ["O", "4a", 0.3589, 0.4596, 0.4028], ["O", "4a", 0.3988, 0.0277, 0.3392], ["O", "4a", 0.4684, 0.1514, 0.6659]], "relaxed_in": "r²SCAN", "starting_structure": "a calculated one from the Alexandria database"}, "values": {"r²SCAN_gap_without_the_coupling_eV": 6.01, "r²SCAN_gap_with_the_coupling_eV": 6.01, "valence_top_at": "zone-boundary point k = (0.5, 0.5, −0.5)", "conduction_bottom_at": "Γ", "valence_spin_splitting_meV": 0, "valence_spin_splitting_coefficient_α_eV_Å": "under 0.05", "conduction_spin_splitting_meV": 0, "conduction_spin_splitting_coefficient_α_eV_Å": "under 0.05"}, "ground_state": {"method": "r²SCAN", "program": "dft", "energy_above_hull_meV_per_atom": 8, "magnetic_order": "none"}, "notes_on_the_results": {"notes": ["Without the coupling, neither edge is a threefold level that lies clear of the other bands, so no split-off energy is given.", "Spins at the valence edge: the band's two branches lie within 1 meV of each other. Near the zone-boundary point k = (0.5, 0.5, −0.5) they have no splitting that is linear in k, or one with a coefficient under 0.05 eV Å. The fit gives about 0.008, which is too small to be resolved here.", "Spins at the conduction edge: the band's two branches lie within 1 meV of each other. Near Γ they have no splitting that is linear in k, or one with a coefficient under 0.05 eV Å.", "The remaining notes are on the crystal's structure and ground state.", "The crystal lies 8 meV per atom above another structure of this formula, one from the Materials Project in space group Cc too but with its atoms arranged differently."]}, "run_times": {"this_property": ["r²SCAN+SOC single point with band energies (26 atoms, 36 k-points, with a search for the band edges over many further k-points): 79 s on 16 vCPUs (AMD EPYC)."]}}